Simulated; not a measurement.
{"formula": "ScMg5Pt6", "space_group": "Cmmm", "property": "plasma frequency and Fermi velocity", "method": {"name": "r²SCAN", "program": "The DFT code and BoltzTraP2 26.3.1", "known_error": "In our tests on 28 metals, its plasma frequencies missed the measured ones by 13% in the median and were mostly too high, most of all in the magnets Fe and FeSn, at 1.7 and 2.6 times the measured."}, "notes": ["BoltzTraP2 interpolated the bands from 1326 irreducible k-points. The sums over the Fermi surface are at 300 K, without spin–orbit coupling. The plasma frequency is Drude's, unscreened. All electrons are taken to have one mean free path λ, which isn't calculated. Correlations that make electrons heavier are left out."], "values": {"plasma_frequency_eV": 5.89, "rms_fermi_velocity_1e5_m_per_s": 9.73, "resistivity_times_mean_free_path_1e-16_ohm_m2": 14.2, "lowest_plasma_frequency_eV": 4.8, "highest_plasma_frequency_eV": 7.28, "resistivity_times_mean_free_path_along_best_axis_1e-16_ohm_m2": 9.35, "resistivity_times_mean_free_path_along_worst_axis_1e-16_ohm_m2": 21.3}, "structure": {"cell": {"a": 4.238, "b": 12.709, "c": 7.043}, "sites": [["Sc", "2a", 0, 0, 0], ["Mg", "2d", 0, 0, 0.5], ["Mg", "4i", 0, 0.3297, 0], ["Mg", "4j", 0, 0.3345, 0.5], ["Pt", "4l", 0, 0.5, 0.2491], ["Pt", "8n", 0, 0.1672, 0.2523]], "relaxed_in": "r²SCAN", "starting_structure": "a calculated one from the Alexandria database"}, "ground_state": {"method": "r²SCAN", "program": "dft", "energy_above_hull_meV_per_atom": 0, "magnetic_order": "none"}, "notes_on_the_results": {"notes": ["The plasma frequency is 7.28 eV along c, 5.30 along a and 4.80 along b, with a root mean square of 5.89. On their own k-mesh, these sums have 0.22 states per eV and atom at the Fermi level.", "The resistivity times λ is 9.35 × 10⁻¹⁶ Ω m² along c, 17.7 along a and 21.3 along b, with a harmonic mean of 14.2."]}, "run_times": {"this_property": ["r²SCAN single point with band energies, 8 runs (12 atoms, 216 k-points): from 11 s (bands at 83 k-points) to 24 s (bands at 663 k-points) on 16 vCPUs (AMD EPYC), summing to 2.2 min.", "BoltzTraP2, band interpolation and Boltzmann transport, 4 runs (12 atoms, 7 bands): from 13 s (484 irreducible k-points) to 23 s (1,326 irreducible k-points) on 4 vCPUs (AMD EPYC), summing to 73 s.", "Together these used 40 vCPU-minutes."]}}